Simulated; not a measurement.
{"formula": "Mg6Si2N", "space_group": "Fm-3m", "property": "surface energy and work function", "of": {"face": "(1 0 0)", "terminations": ["Mg4N, with Mg2Si2 at 2.12 Å beneath it as cut", "Mg2Si2, with Mg4N at 2.11 Å beneath it as cut"]}, "method": {"name": "r²SCAN on a slab", "program": "dft", "known_error": "In our r²SCAN tests, work functions were 0.2 eV too low on average and up to 0.7 (37 faces of 16 crystals), and five elements' mean surface energies within 21% of measurement; compounds' are untested."}, "notes": ["The surface stress is rough: in our test on one face of a metal, it went from 0.8 to 1.9 N/m with the mesh and the thickness.", "The cut breaks 22.4 Mg–Si (2.99 Å) and 2.8 Mg–N (2.09 Å) bonds per nm², for the two new faces together.", "The slab's two sides differ, so its energy and stress are their means, and any pair of numbers is in the order of the terminations.", "The slab is bare and stoichiometric. A learned potential (PET-OMat) chose its cut and starting positions, from which r²SCAN relaxed it, with its middle held. A reconstruction may have been missed, and no other thickness was tried."], "structure": {"cell": {"a": 8.46}, "sites": [["Mg", "24e", 0.2465, 0, 0], ["Si", "8c", 0.25, 0.25, 0.25], ["N", "4a", 0, 0, 0]], "relaxed_in": "r²SCAN", "starting_structure": "a guess, made by putting other elements into a known structure and scaling its cell", "slab": {"atoms": 27, "thickness_A": 12.7, "surface_cell": {"a": 5.98, "b": 5.98, "gamma": 90.0}}}, "values": {"mean_surface_energy_J_per_m2": 1.06, "work_function_eV": [3.42, 4.2], "mean_tensile_surface_stress_averaged_over_directions_N_per_m": 1.1, "outer_atoms_move_out_from_slab_middle_A": [{"Mg": -0.1, "N": 0.02}, {"Mg": 0.14, "Si": -0.06}]}, "ground_state": {"method": "r²SCAN", "program": "dft", "energy_above_hull_meV_per_atom": 128, "magnetic_order": "none"}, "run_times": {"this_property": ["The learned potential PET-OMat, first guess at the structure, which DFT may not use (9 atoms): 7 s on 4 vCPUs (Intel Xeon).", "The learned potential PET-OMat, screening and relaxations of candidate slabs, 3 runs (at most 96 atoms): from 25 s (1 face) to 84 s (7 faces) on 16 vCPUs, summing to 2.7 min.", "r²SCAN relaxation in a fixed cell, 3 runs (cell with vacuum): from 11 s (27 atoms, 49 k-points, 5 steps) to 36 s (36 atoms, 35 k-points, 5 steps) on 16 vCPUs (AMD EPYC), summing to 67 s.", "r²SCAN single point, 3 runs (cell with vacuum): from 11 s (27 atoms, 100 k-points) to 40 s (36 atoms, 70 k-points) on 16 vCPUs (AMD EPYC), summing to 76 s.", "r²SCAN single point, 3 runs (9 atoms): from 41 s (1,400 k-points) to 68 s (1,540 k-points) on 4 vCPUs (AMD EPYC), summing to 2.6 min.", "Together these used 92 vCPU-minutes.", "These runs were for 3 cuts of its faces together."]}}